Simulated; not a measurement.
{"formula": "BaIr4Bi12", "space_group": "Im-3", "property": "Bader charges", "method": {"name": "r²SCAN+rVV10, with Bader's analysis of the density", "program": "our DFT code", "known_error": "In our tests on over 100 crystals, our DFT code's and VASP's mean charges of an element differed by 0.01 e in the median, and by about 0.3 e at most, in perchlorates, where our DFT code's match a calculation with all the electrons."}, "notes": ["A Bader charge is not an oxidation state: in a salt it's usually smaller, and in an alloy it also counts how the atoms share the space.", "Our own script averages the atoms' charges, and gives any maximum of the density on a bond between two like atoms of a non-metal or metalloid to those atoms.", "Electrons between the atoms, as in an electride, count as an atom's unless the density has a maximum there.", "The values leave out spin–orbit coupling."], "values": {"mean_charges_e": {"Ba": 1.24, "Ir": -0.85, "Bi": 0.18}, "mean_basin_volumes_Å3": {"Ba": 27.2, "Ir": 23.8, "Bi": 28.9}}, "structure": {"cell": {"a": 9.787}, "sites": [["Ba", "2a", 0, 0, 0], ["Ir", "8c", 0.25, 0.25, 0.25], ["Bi", "24g", 0, 0.1593, 0.3386]], "relaxed_in": "r²SCAN+rVV10", "starting_structure": "a calculated one from the Alexandria database"}, "ground_state": {"method": "r²SCAN+rVV10", "program": "our DFT code", "energy_above_hull_meV_per_atom": 0, "magnetic_order": "none"}, "run_times": {"this_property": ["Our DFT code, r²SCAN+rVV10 single point with Bader charges (17 atoms, 6×6×6 k-mesh): 22 s on 16 vCPUs (Intel Xeon)."]}}